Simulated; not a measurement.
{"formula": "LaY2ScSe6", "space_group": "R3", "property": "large polarons", "method": {"name": "r²SCAN+rVV10, by Fröhlich's model and Feynman's solution of it, from the band masses, the Born charges and the vibrations at Γ, with the response to a field in r²SCAN", "program": "dft", "known_error": "In our tests on six simple semiconductors and halides, the electrons' coupling lay within 20% of the value that follows from measurements in five (listed by Devreese, arXiv:cond-mat/0004497) and was half of it in CuCl (whose measured phonon we took from memory), and holes, edges of d or f bands and compounds of Pb, Bi or Po weren't tested."}, "notes": ["Spin–orbit coupling is left out. Where an edge is made of the levels of Se, other than s levels, it can change that carrier's mass severalfold, and the other values change with the mass.", "Masses are in electron masses, at the polar phonons' energy from each band edge, and α is the Fröhlich coupling. The model leaves out short-range forces, which can trap a carrier whatever its α.", "Here k is in the reciprocal vectors of the cell that is given.", "The remaining notes are on the crystal's structure and ground state.", "The gap in r²SCAN+rVV10 is typically 20 to 30% too narrow, by our tests."], "structure": {"cell": {"a": 7.167, "c": 19.195}, "sites": [["La", "3a", 0, 0, 0], ["Y", "3a", 0, 0, 0.2009], ["Y", "3a", 0, 0, 0.7089], ["Sc", "3a", 0, 0, 0.5116], ["Se", "9b", 0.0081, 0.3584, 0.7744], ["Se", "9b", 0.055, 0.6898, 0.2715]], "relaxed_in": "r²SCAN+rVV10", "starting_structure": "a calculated one from the Alexandria database"}, "values": {"electron_frohlich_coupling": 2.23, "electron_polaron_binding_meV": 67, "electron_polaron_mass_m_e": 2.2, "hole_frohlich_coupling": 1.59, "hole_polaron_binding_meV": 48, "hole_polaron_mass_m_e": 0.95, "mean_longitudinal_polar_phonon_meV": 29}, "ground_state": {"method": "r²SCAN+rVV10", "program": "dft", "energy_above_hull_meV_per_atom": 90, "magnetic_order": "none"}, "notes_on_the_results": {"notes": ["ε∞ is 6.79 and ε₀ is 17.4, and 1/ε∞ − 1/ε₀, as a mean over directions, is 0.0897. The longitudinal polar modes that screen most lie between 21 and 33 meV.", "Electrons, at a point near k = (0.61, −0.27, 0.08): the conductivity mass is 1.4, and α uses ⟨√m⟩² = 1.3. Summed over the polar modes, α is 2.23, and with a mean phonon of 29 meV the length √(ħ/2mω) is 10.0 Å. The polaron is bound by 67.3 meV, and its mass is 2.2. Another valley at Γ, 0.13 eV further from the gap, is left out.", "Holes, at Γ: the conductivity mass is 0.67, and α uses ⟨√m⟩² = 0.67. Summed over the polar modes, α is 1.59, and with a mean phonon of 29 meV the length √(ħ/2mω) is 14.0 Å. The polaron is bound by 47.7 meV, and its mass is 0.95. With the band's anisotropy, the coupling adds to the polaron's mass, to first order, as α = 1.86 would in a round band. By direction and band, the masses run from about 0.26 to 1.0 or more, so one mass stands for them only roughly. Another valley at the zone-boundary point k = (0.5, 0, 0.5), 0.13 eV further from the gap, is left out.", "Each band within 0.12 eV of an edge is calculated out to 0.4 Å⁻¹ from it, and interpolated smoothly between the calculated directions. The conductivity mass is from the carriers' mean squared speed in those bands, by Boltzmann's weights. Their kT is set to two fifths of the phonons' energy, so that a parabolic band's current would be carried at that energy.", "For the coupling and the range of masses, a band is taken as a parabola in each direction, which understates α and the polaron's mass where it flattens further out. Where it doesn't reach the phonons' energy, the parabola is fitted where it comes nearest to that, and is rough. In the coupling, a split-off band counts by its Boltzmann factor at 300 K, or is left out if it's over 0.04 eV away and flat in some direction. A polaron's mass is the conductivity mass times the factor that Feynman's whole solution gives for the ellipsoid that best fits its band."]}, "run_times": {"this_property": ["r²SCAN+rVV10 finite-difference Γ-point phonons with their ground state (10 atoms, 4×4×4 k-mesh): 2.6 min on 16 vCPUs (Intel Xeon).", "r²SCAN DFPT permittivity and Born charges with their ground state (10 atoms, 4×4×4 k-mesh, further k-points of its own for the field's response): 13 s on 16 vCPUs (AMD EPYC).", "r²SCAN+rVV10 single point with band energies, 2 runs (10 atoms, 50 k-points): 16 s (bands at 77 k-points) and 72 s (bands at 393 k-points) on 16 vCPUs (Intel Xeon).", "r²SCAN+rVV10 single point with band energies, 6 runs (10 atoms, 50 k-points): from 11 s (bands at 3 k-points) to 14 s (bands at 7 k-points) on 4 vCPUs (Intel Xeon), summing to 77 s.", "Together these used 74 vCPU-minutes."]}}